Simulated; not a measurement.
{"series": "Ag in place of Cu at the grain boundaries of CuAl2 (θ phase)", "what_changes": "the boundary", "about": "These values are gathered from the members' own records, and the series may have further members that aren't given here. A pair of members is compared in the methods that have both. The methods disagree on it if two put it in opposite orders, each by more than any stated margin, and it's otherwise too close to tell if one is within that margin. Signs are counted likewise. A percentage is null where the mean size is within the margin. Agreement between methods doesn't show that they're right.", "quantities": [{"quantity": "segregation energy, in eV: the guest's lowest form at the boundary less its lowest in the bulk, so negative where it's bound", "methods_and_checks": ["r²SCAN relaxations, from a learned potential's search, with the other methods as single points on those structures, scaled to their own lattices. They're at 0 K, with one guest in a small periodic cell. A guest is kept to its named sort of site, in the bulk too, though it may prefer another. In our tests on 6 cases in conducting compounds, twice the area moved the lowest segregation energy by 0.03 eV on average (3% of the mean size, and at most 0.05 eV), and the change in the work of separation by 0.02 eV on average (2% of the mean size, and at most 0.03 eV). Harder searches on other potentials found a form over 0.05 eV lower, in the bulk or at the boundary, in 1 of 20 random cases, and on the faces in 1 of 20. The wider cells were of NiAl, RuAl and TiN, the searches were in those, ZrN and TaN, and neither had a silicide or an antisite. Too few measurements could be compared to pass or fail our segregation energies in conducting compounds. Against the only one, a loosely measured free energy in NiAl, r²SCAN bound the guest too strongly, by 438% of the measured size."], "members": [{"member": "(101)[010] symmetric tilt boundary", "r²SCAN": -0.23, "PBEsol": -0.18, "RPBE": -0.19}, {"member": "(112)[1-10] symmetric tilt boundary", "r²SCAN": -0.44, "PBEsol": -0.38, "RPBE": -0.37}, {"member": "Σ5 (310)[001] symmetric tilt boundary", "r²SCAN": -0.09, "PBEsol": -0.07, "RPBE": -0.07}, {"member": "(211) twin boundary", "r²SCAN": -0.17, "PBEsol": -0.14, "RPBE": -0.14}], "agreement": {"margin": 0.05, "all methods": {"on_each_member's_sign": {"agree": 4, "disagree": 0}, "on_each_pair's_order": {"agree": 5, "disagree": 0, "too_close_to_tell": 1}}, "PBEsol against r²SCAN": {"on_each_member's_sign": {"agree": 4, "disagree": 0}, "on_each_pair's_order": {"agree": 5, "disagree": 0, "too_close_to_tell": 1}, "mean_difference": 0.04, "mean_absolute_difference_as_percent_of_the_mean_size": 17.2, "mean_absolute_difference_in_changes_between_members_as_percent_of_their_mean_size": 12.6}, "RPBE against r²SCAN": {"on_each_member's_sign": {"agree": 4, "disagree": 0}, "on_each_pair's_order": {"agree": 5, "disagree": 0, "too_close_to_tell": 1}, "mean_difference": 0.04, "mean_absolute_difference_as_percent_of_the_mean_size": 17.2, "mean_absolute_difference_in_changes_between_members_as_percent_of_their_mean_size": 14.4}}}, {"quantity": "change in the ideal work of separation, in eV for each guest, when the boundary is parted into two free faces, with the guest in its lowest form on or just under either face", "methods_and_checks": ["r²SCAN relaxations, from a learned potential's search, with the other methods as single points on those structures, scaled to their own lattices. They're at 0 K, with one guest in a small periodic cell. A guest is kept to its named sort of site, in the bulk too, though it may prefer another. In our tests on 6 cases in conducting compounds, twice the area moved the lowest segregation energy by 0.03 eV on average (3% of the mean size, and at most 0.05 eV), and the change in the work of separation by 0.02 eV on average (2% of the mean size, and at most 0.03 eV). Harder searches on other potentials found a form over 0.05 eV lower, in the bulk or at the boundary, in 1 of 20 random cases, and on the faces in 1 of 20. The wider cells were of NiAl, RuAl and TiN, the searches were in those, ZrN and TaN, and neither had a silicide or an antisite. Too few measurements could be compared to pass or fail our changes to cohesion in conducting compounds. r²SCAN had the right sign for 0 of 2 guests that mechanical tests find to strengthen NiAl's boundaries, or for 2 of 2 with the guest left where the cut finds it. No other compound was checked."], "members": [{"member": "(101)[010] symmetric tilt boundary", "r²SCAN": -0.59, "PBEsol": -0.52, "RPBE": -0.54}, {"member": "(112)[1-10] symmetric tilt boundary", "note": "So its faces are metastable, and the value of a guest that disturbs them is unsure by up to about 0.7 eV.", "r²SCAN": -0.33, "PBEsol": -0.26, "RPBE": -0.32}, {"member": "Σ5 (310)[001] symmetric tilt boundary", "r²SCAN": -0.64, "PBEsol": -0.56, "RPBE": -0.56}, {"member": "(211) twin boundary", "r²SCAN": -0.71, "PBEsol": -0.6, "RPBE": -0.64}], "agreement": {"margin": 0.05, "all methods": {"on_each_member's_sign": {"agree": 4, "disagree": 0}, "on_each_pair's_order": {"agree": 4, "disagree": 0, "too_close_to_tell": 2}}, "PBEsol against r²SCAN": {"on_each_member's_sign": {"agree": 4, "disagree": 0}, "on_each_pair's_order": {"agree": 4, "disagree": 0, "too_close_to_tell": 2}, "mean_difference": 0.0825, "mean_absolute_difference_as_percent_of_the_mean_size": 14.5, "mean_absolute_difference_in_changes_between_members_as_percent_of_their_mean_size": 10.9}, "RPBE against r²SCAN": {"on_each_member's_sign": {"agree": 4, "disagree": 0}, "on_each_pair's_order": {"agree": 5, "disagree": 0, "too_close_to_tell": 1}, "mean_difference": 0.0525, "mean_absolute_difference_as_percent_of_the_mean_size": 9.3, "mean_absolute_difference_in_changes_between_members_as_percent_of_their_mean_size": 19.3}}}]}